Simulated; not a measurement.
{"formula": "CuSc5Te8", "space_group": "F-43m", "property": "dielectric response", "method": {"name": "r²SCAN perturbation theory for the field, and r²SCAN+rVV10 finite displacements for the vibrations, at 0 K", "program": "dft", "known_error": "In our tests against measurements, in r²SCAN, electronic permittivities over 5, in transition metals' compounds, were typically 16% too high (12 crystals), and static ones under 20 in those compounds were 13% off (10, mostly measured at room temperature)."}, "notes": ["In our tests on crystals that have gaps under 1.5 eV and no Pb or Bi, the electronic permittivity was up to 40% off.", "Our six compounds of Cu had electronic permittivities 15 to 38% too high.", "The indices and the reflectance, at normal incidence, hold well below the gap and above the vibrations, and the polarisability is by Clausius and Mossotti's relation.", "Tensors have x along a and y in the plane of a and b, and a Born tensor is that of the atom at its site's listed position, with a row for each direction of the field. An element's sites are numbered in the structure's order.", "The listed frequencies are harmonic, at Γ and transverse, with each degenerate set given once. Stability away from Γ wasn't calculated.", "The static permittivity is for a cell that keeps its shape, so it leaves out any part from a piezoelectric strain.", "The values leave out spin–orbit coupling.", "The remaining notes are on the crystal's structure and ground state.", "r²SCAN+rVV10 puts Cu's and Ag's filled d levels too high, so such a compound's gap is typically 0.6 to 1.1 eV too narrow, and can close.", "With spin–orbit coupling a gap in r²SCAN+rVV10 is usually too narrow, so it needn't be nearer the real one than the gap without."], "caution": "Some of these results are doubtful; see the notes after them.", "values": {"static_permittivity": 16.0, "electronic_permittivity": 9.99, "ionic_permittivity": 5.97, "refractive_index": 3.16, "principal_refractive_indices": [3.16, 3.16, 3.16], "birefringence": 0.0, "reflectance_below_the_gap": 0.27, "electronic_polarisability_Å3_per_formula_unit": 75.8, "static_permittivity_tensor": [[16.0, 0, 0], [0, 16.0, 0], [0, 0, 16.0]], "electronic_permittivity_tensor": [[9.99, 0, 0], [0, 9.99, 0], [0, 0, 9.99]], "born_charges_e": [{"site": "Cu", "mean": 1.3}, {"site": "Sc1", "mean": 3.36}, {"site": "Sc2", "mean": 3.59, "tensor": [[3.59, 0.54, 0.54], [0.54, 3.59, 0.54], [0.54, 0.54, 3.59]]}, {"site": "Te1", "mean": -2.49, "tensor": [[-2.49, -0.46, -0.46], [-0.46, -2.49, -0.46], [-0.46, -0.46, -2.49]]}, {"site": "Te2", "mean": -2.26, "tensor": [[-2.26, 0.06, 0.06], [0.06, -2.26, 0.06], [0.06, 0.06, -2.26]]}], "infrared_active_frequencies_cm-1": [58, 82, 114, 146, 179, 237, 256], "permittivity_that_each_adds": [0.12, 0.24, 0.01, 0.0, 4.25, 1.34, 0.01], "other_optical_frequencies_cm-1": [53, 76, 86, 89, 138, 161, 176, 180, 257], "highest_polar_longitudinal_frequency_cm-1": 262}, "structure": {"cell": {"a": 11.921}, "sites": [["Cu", "4a", 0, 0, 0], ["Sc", "4c", 0.25, 0.25, 0.25], ["Sc", "16e", 0.6316, 0.6316, 0.6316], ["Te", "16e", 0.3836, 0.3836, 0.3836], ["Te", "16e", 0.8739, 0.8739, 0.8739]], "relaxed_in": "r²SCAN+rVV10", "starting_structure": "a calculated one from the Alexandria database"}, "ground_state": {"method": "r²SCAN+rVV10", "program": "dft", "energy_above_hull_meV_per_atom": 70, "magnetic_order": "none"}, "notes_on_the_results": {"notes": ["The least direct gap is only 0.70 eV in r²SCAN+rVV10, whose gaps are usually too narrow, so the electronic permittivity and the figures that grow with it may be too large. In our tests r²SCAN's ε∞ was 7% above measurement in GaAs, but 29% in Cu₂O, whose band edge has d states.", "Of the 5.97 that the ions add to the mean permittivity, 4.25 comes from the vibration at 179 cm⁻¹ (kinetic energy 85% Sc and 14% Te) and 1.34 from that at 237 cm⁻¹ (76% Sc and 24% Te). The lowest vibration that adds 0.1 or more is at 58 cm⁻¹ (75% Te and 18% Sc), and adds 0.12. The polar vibrations' mean frequency, weighted by what each adds and taken over inverse squares, is 162 cm⁻¹.", "The lowest optical vibration's kinetic energy is 83% Te and 17% Sc, and the highest one's 91% Sc."]}, "run_times": {"this_property": ["r²SCAN+rVV10 finite-difference Γ-point phonons with their ground state (14 atoms, 5×5×5 k-mesh): 2.3 min on 16 vCPUs (Intel Xeon).", "r²SCAN DFPT permittivity and Born charges with their ground state (14 atoms, 5×5×5 k-mesh, further k-points of its own for the field's response): 44 s on 16 vCPUs (AMD EPYC).", "Together these used 49 vCPU-minutes."]}}